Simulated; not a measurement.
{"formula": "PtHg2", "space_group": "P4/mmm", "property": "relaxed structure and ground state", "method": {"name": "PBE+D3", "program": "dft", "in_general": "The crystal is relaxed with density functional theory in a plane-wave PAW code, using PBE+D3, with spin. That is PBE, a GGA functional, with the D3(BJ) correction for dispersion forces. DFT starts from a learned potential's guess (PET-MAD or PET-OMat) where that lies near the starting structure, and from the starting structure too where the guess goes far. A few collinear magnetic orders are tried wherever a moment survives, and the relaxation keeps the starting symmetry unless such an order lowers it. All this is at 0 K, for perfectly ordered crystals, without zero-point energy, spin–orbit coupling or a Hubbard U."}, "structure": {"cell": {"a": 4.744, "c": 2.959}, "sites": [["Pt", "1a", 0, 0, 0], ["Hg", "2e", 0, 0.5, 0.5]], "relaxed_in": "PBE+D3", "starting_structure": "a measured one from the Crystallography Open Database", "before_relaxation": {"space_group": "P4/mmm", "cell": {"a": 4.687, "c": 2.913}, "sites": [["Pt", "1a", 0, 0, 0], ["Hg", "2e", 0, 0.5, 0.5]]}}, "values": {"volume_Å3_per_atom": 22.2, "density_g_per_cm3": 14.87, "formation_energy_eV_per_atom": -0.03, "band_gap_eV": 0.0, "magnetic_order": "none"}, "measured": ["Measured at an unlisted temperature: a = 4.687 Å and c = 2.913 Å (Monatshefte für Chemie 84, 211, 1953; COD 1523216). The relaxed volume is 4.1% larger."], "notes_on_the_results": {"notes": ["Relaxed PtHg₂: space group P4/mmm, 3 atoms in the primitive cell, 22.20 Å³ per atom, 14.87 g/cm³", "Neighbours: Pt has 8 Hg at 2.80 Å and 2 Pt at 2.96 Å. Hg has 4 Pt at 2.80 Å and 6 Hg (2 at 2.96 and 4 at 3.35 Å).", "Formation energy: −0.030 eV per atom, from fcc Pt (space group Fm-3m) and bcc Hg (space group Im-3m; PBE+D3 puts this form 10 meV per atom lower than α-Hg).", "Magnetism: no moments. No lower state came from starting with parallel spins.", "Band gap (PBE+D3): none, so it is a metal. The density of states at the Fermi level, averaged over about 0.1 eV, is 0.31 per eV per atom."]}, "run_times": {"this_calculation": ["PBE+D3 single point, 4 runs (3 atoms): from 2 s (128 k-points, spin-polarised) to 9 s (504 k-points, spin-polarised, light settings) on 4 vCPUs, summing to 19 s.", "PBE+D3 relaxation, 2 runs (3 atoms, 5 steps): 10 s (576 k-points) and 26 s (3,000 k-points) on 4 vCPUs (AMD EPYC).", "PBE+D3 single point with band energies (3 atoms, 648 k-points, bands at 301 k-points): 15 s on 4 vCPUs (Intel Xeon).", "s-dftd3, D3 dispersion energies at several volumes (3 atoms): 1 s on 4 vCPUs (Intel Xeon).", "Together these used 4.7 vCPU-minutes."]}}